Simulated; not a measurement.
{"formula": "Ca2Ag2Zn15", "space_group": "R-3m", "property": "Bader charges", "method": {"name": "r²SCAN, with Bader's analysis of the density", "program": "our DFT code", "known_error": "In our tests on over 100 crystals, our DFT code's and VASP's mean charges of an element differed by 0.01 e in the median, and by about 0.3 e at most, in perchlorates, where our DFT code's match a calculation with all the electrons."}, "notes": ["Sites are numbered by element in the order of the structure's list, and are given only where an element's atoms differ by 0.05 e or more.", "A Bader charge is not an oxidation state: in a salt it's usually smaller, and in an alloy it also counts how the atoms share the space.", "Our own script averages the atoms' charges, and gives any maximum of the density on a bond between two like atoms of a non-metal or metalloid to those atoms.", "Electrons between the atoms, as in an electride, count as an atom's unless the density has a maximum there."], "structure": {"cell": {"a": 9.049, "c": 12.969}, "sites": [["Ca", "6c", 0, 0, 0.3435], ["Ag", "6c", 0, 0, 0.1079], ["Zn", "9d", 0.5, 0, 0.5], ["Zn", "18f", 0.2969, 0, 0], ["Zn", "18h", 0.1629, 0.8371, 0.4881]], "relaxed_in": "r²SCAN", "starting_structure": "a calculated one from the Alexandria database"}, "values": {"mean_charges_e": {"Ca": 1.37, "Ag": -0.35, "Zn": -0.14}, "charges_of_unlike_sites_e": {"Zn1": -0.07, "Zn2": -0.12, "Zn3": -0.18}, "mean_basin_volumes_Å3": {"Ca": 13.9, "Ag": 19.1, "Zn": 16.0}}, "ground_state": {"method": "r²SCAN", "program": "our DFT code", "energy_above_hull_meV_per_atom": 8, "magnetic_order": "none"}, "run_times": {"this_property": ["Our DFT code, r²SCAN single point with Bader charges (19 atoms, 400 k-points): 58 s on 16 vCPUs (Intel Xeon)."]}}